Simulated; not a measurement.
{"formula": "Nb2O5", "space_group": "C2/c", "property": "a dopant's or impurity's charge states, levels and formation energy", "of": {"defect": "Ga on Nb's site"}, "series": ["Guests on Nb's site in Nb2O5 (C2/c)", "Ga on Nb's site in different crystals"], "results": {"r²SCAN": {"method": {"name": "r²SCAN supercell at one k-point, searched from several starting structures in PBEsol, corrected for its size, and set against HSE06's band edges, with the energies of the states that are stable or nearly so from a larger supercell of 168 atoms", "program": "VASP 6.6.1 for the supercells and the alignment of the band edges, and our DFT code for the host's permittivities, gap in HSE06 and competing phases, with our own scripts for the search, the relaxations and the size correction", "known_error": "As it's run here, against 16 measured levels of s and p elements on a site (12 in Si or Ge), this method was 0.09 eV off on average, or 7% of the gap (34% at worst), where guessing mid-gap is 31% off. That passed our mark. It gave no value for 2 more. The tests of the method as it's run here weren't blind: the calculation, and our rules for which values count, were refined after results on those cases had been seen, though nothing was fitted to them. Formation energies were checked only for 8 interstitial 3d metals in Si, and were 0.43 eV (16%) from measured ones on average, and mostly too low.", "formation_energies": "They are VASP's, all raised by 0.54 eV, which is our DFT code's difference from it on single points at a charge of −2, each with its own elements. That is because VASP's PAW files here are lighter. At a charge of 0 the shifted energy still lies about 0.18 eV below our DFT code's. The codes' difference can change with the guest's valence and bonds, so at another charge most of that shift may not apply."}, "values": {"host_band_gap_in_HSE06_eV": 4.06, "stable_charges": [0, -2], "further_charges_may_be_stable": true, "transition_levels": [{"charges": "0/-2", "above_valence_band_eV": 1.27, "below_conduction_band_eV": 2.79}], "formation_energy_with_fermi_level_at_valence_band_top_eV": {"0": 3.58, "-2": 6.12}, "formation_energy_with_fermi_level_in_mid_gap_eV": 2.06, "growth_for_these_energies": {"favours_the_defect": "most", "chemical_potentials_from_elements_at_0_K_eV": {"Ga": -3.64, "Nb": -7.36}, "in_equilibrium_with": ["O₂ gas at 1000 K and 1 bar", "solid GaNbO₄ from the Materials Project"]}}, "bader_charges": {"method": "Bader's partition of r²SCAN's density in our DFT code, on VASP's structures and spins, in units of e. They are usually much smaller than formal charges.", "by_the_cell's_charge": {"0": {"guest": 2.05, "atom_that_it_replaces": 2.88, "nearest_neighbours": [{"element": "O", "count": 6, "mean_charge": -1.08, "in_the_perfect_crystal": -1.17}]}, "−2": {"guest": 2.07, "atom_that_it_replaces": 2.88, "nearest_neighbours": [{"element": "O", "count": 6, "mean_charge": -1.17, "in_the_perfect_crystal": -1.17}]}}}, "second_code": {"method": "Our DFT code repeated the stable states in r²SCAN as single points on VASP's structures and spins, with its own PAW files and its own energies of the elements. It then searched each for a lower electronic state, with the spin free and the atoms held. The structures, the band edges, any change in a larger supercell and any hydrogen-like estimate are taken from the first calculation, so those aren't checked.", "levels_above_valence_band": {"(0/−2)": {"VASP_eV": 1.27, "dft_eV": 1.18, "difference_as_percent_of_the_gap": -2.2}}, "formation_energy_from_the_elements_in_mid_gap": {"dft_eV": 5.78, "difference_as_percent": 10.4}, "search_by_charge": {"0": "It found no state more than 0.05 eV lower.", "−2": "It found no state more than 0.05 eV lower."}}}, "HSE06": {"method": {"name": "HSE06 supercell at one k-point, with the atoms relaxed from where r²SCAN left them after a search in PBEsol, and corrected for its size, with r²SCAN's changes of energy in a larger supercell of 168 atoms", "program": "Our DFT code, after the semilocal runs in VASP 6.6.1, with our own scripts for the search, the relaxations and the size correction", "known_error": "As it's run here, against 18 measured levels of s and p elements on a site (13 in Si or Ge), this method was 0.08 eV off on average, or 9% of the gap (36% at worst), and mostly too high, where guessing mid-gap is 32% off. That passed our mark. The tests of the method as it's run here weren't blind: the calculation, and our rules for which values count, were refined after results on those cases had been seen, though nothing was fitted to them."}, "values": {"host_band_gap_eV": 4.08, "stable_charges": [0, -1, -2], "further_charges_may_be_stable": true, "transition_levels": [{"charges": "0/-1", "above_valence_band_eV": 1.18, "below_conduction_band_eV": 2.91}, {"charges": "-1/-2", "above_valence_band_eV": 1.31, "below_conduction_band_eV": 2.78}], "capture_of_a_carrier": {"charge_before": -1, "captures": "electron", "zero_phonon_line_eV": 2.78, "relaxation_energy_eV": 1.78, "mean_phonon_energy_meV": 49, "huang_rhys_factor": 36.4, "classical_barrier_to_nonradiative_capture_eV": 0.14, "emission_peak_if_radiative_eV": 1.0, "emission_width_at_300_K_eV": 0.81}}}, "DD-RSH-CAM": {"method": {"name": "DD-RSH-CAM supercell at one k-point, with the atoms relaxed from where r²SCAN left them after a search in PBEsol, and from its own state with a further hole, and corrected for its size, with r²SCAN's changes of energy in a larger supercell of 168 atoms", "program": "Our DFT code, after the semilocal runs in VASP 6.6.1, with our own scripts for the search, the relaxations and the size correction", "known_error": "As it's run here, against 16 measured levels of s and p elements on a site (13 in Si or Ge), this method was 0.10 eV off on average, or 10% of the gap (42% at worst), and mostly too high, where guessing mid-gap is 31% off. That passed our mark. It gave no value for 2 more. The tests of the method as it's run here weren't blind: the calculation, and our rules for which values count, were refined after results on those cases had been seen, though nothing was fitted to them."}, "values": {"host_band_gap_eV": 4.82, "stable_charges": [0, -1, -2], "further_charges_may_be_stable": true, "transition_levels": [{"charges": "0/-1", "above_valence_band_eV": 1.72, "below_conduction_band_eV": 3.09}, {"charges": "-1/-2", "above_valence_band_eV": 2.15, "below_conduction_band_eV": 2.66}], "capture_of_a_carrier": {"charge_before": -1, "captures": "electron", "zero_phonon_line_eV": 2.66, "relaxation_energy_eV": 1.91, "mean_phonon_energy_meV": 49, "huang_rhys_factor": 39.0, "classical_barrier_to_nonradiative_capture_eV": 0.07, "emission_peak_if_radiative_eV": null, "emission_width_at_300_K_eV": null}}}}, "formation_energy_from_the_elements_in_mid_gap": {"about": "The guest comes from its element at 0 K, and any atom that it replaces returns to its own, so no compound limits their chemical potentials. The Fermi level is in the middle of HSE06's gap, and each method has its own lowest charge there. The elements have r²SCAN's structures and magnetic orders in each method, but for weak moments and moves worth under 0.05 eV, and any change that r²SCAN found in a larger supercell is added in each, unless the notes on HSE06 say otherwise. Unless it's noted otherwise, the r²SCAN and rev-vdW-DF2 values are VASP's, shifted by our DFT code's difference from it on single points in r²SCAN. The HSE06 value comes from the same code and supercells as its levels, with no dispersion forces. The rev-vdW-DF2 value comes from single points in VASP on r²SCAN's structures and spins, at each charge within 0.5 eV of the lowest in r²SCAN. HSE06's and rev-vdW-DF2's formation energies haven't been checked against measurements. HSE06's value rests on elemental Nb, and a hybrid is poorly suited to a metal with partly filled d bands. The shift of VASP's values is 0.54 eV upwards.", "r²SCAN": {"program": "VASP, shifted towards our DFT code", "charge": -2, "energy_eV": 5.78}, "HSE06": {"program": "our DFT code", "charge": -2, "energy_eV": 5.83, "by_charge_with_fermi_level_at_valence_band_top_eV": {"0": 7.43, "−1": 8.61, "−2": 9.91}}, "rev-vdW-DF2": {"program": "VASP, shifted towards our DFT code", "charge": -2, "energy_eV": 5.54}, "agreement": {"on_the_sign": "they agree", "spread_eV": 0.29, "spread_as_percent_of_the_mean_size": 5}}, "explaining_quantities": {"about": "These are for the first supercell, and the charges that came out stable, except those whose energy is only an estimate. Each functional relaxes from the last one's structure, and stops once it's predicted to gain under 8 meV more (16 in r²SCAN, after its first step), so distances may be a few hundredths of an Å off its own minimum, or still the last one's. One k-point can split bonds that should be equal, by as much as 6% for a soft centre in a narrow gap, and so a splitting of that size doesn't show a real distortion. A guest's move off its site may be false too. Orbitals are Kohn–Sham ones at the supercell's one k-point, which misses the band edges, and count from that functional's own valence-band top with no correction for the cell's charge, so they aren't transition levels. The nearest atoms needn't all be bonded.", "host_band_edges_on_r²SCAN's_structure_with_the_mean_potentials_aligned": {"r²SCAN": {"valence_band_top_eV": 0.0, "conduction_band_bottom_eV": 3.01}, "HSE06": {"valence_band_top_eV": -0.7, "conduction_band_bottom_eV": 3.36}}, "host_static_permittivity_in_r²SCAN_principal_values": [17.1, 30.3, 58.0], "r²SCAN": {"moments_and_shares": "within VASP's atomic spheres", "nearest_atoms_of_the_replaced_atom_Å": {"O": [1.82, 1.93, 1.96, 2.06, 2.13, 2.23]}, "by_charge": {"0": {"nearest_atoms_Å": {"O": [1.92, 1.99, 2.0, 2.02, 2.06, 2.07]}, "guest_off_its_site_Å": 0.18, "largest_move_of_a_host_atom_Å": 0.85, "the_cell's_moment_μB": 0, "highest_filled_orbital": {"eV": 0.62, "percent_on_the_guest": 0}, "lowest_empty_orbital": {"eV": 3.0, "percent_on_the_guest": 0}}, "-2": {"nearest_atoms_Å": {"O": [1.91, 1.93, 1.99, 2.0, 2.03, 2.08]}, "guest_off_its_site_Å": 0.14, "largest_move_of_a_host_atom_Å": 0.25, "the_cell's_moment_μB": 0, "highest_filled_orbital": {"eV": -0.01, "percent_on_the_guest": 0}, "lowest_empty_orbital": {"eV": 3.07, "percent_on_the_guest": 0}}}}, "HSE06": {"moments_and_shares": "Hirshfeld's and Voronoi's, in our DFT code", "nearest_atoms_of_the_replaced_atom_Å": {"O": [1.78, 1.91, 1.94, 2.07, 2.12]}, "by_charge": {"0": {"nearest_atoms_Å": {"O": [1.93, 2.02, 2.03, 2.06, 2.06, 2.07]}, "guest_off_its_site_Å": 0.18, "largest_move_of_a_host_atom_Å": 0.86, "the_cell's_moment_μB": 0, "highest_filled_orbital": {"eV": 0.63, "percent_on_the_guest": 0}, "lowest_empty_orbital": {"eV": 4.22, "percent_on_the_guest": 0}}, "-1": {"nearest_atoms_Å": {"O": [1.94, 1.95, 2.0, 2.02, 2.03, 2.07]}, "guest_off_its_site_Å": 0.2, "largest_move_of_a_host_atom_Å": 0.13, "the_cell's_moment_μB": 1, "moment_on_the_guest_μB": 0.01, "highest_filled_orbital": {"eV": -0.13, "percent_on_the_guest": 0}, "lowest_empty_orbital": {"eV": 2.85, "percent_on_the_guest": 1}}, "-2": {"nearest_atoms_Å": {"O": [1.9, 1.94, 2.01, 2.03, 2.07, 2.09]}, "guest_off_its_site_Å": 0.13, "largest_move_of_a_host_atom_Å": 0.24, "the_cell's_moment_μB": 0, "highest_filled_orbital": {"eV": -0.06, "percent_on_the_guest": 0}, "lowest_empty_orbital": {"eV": 4.25, "percent_on_the_guest": 0}}}}, "DD-RSH-CAM": {"moments_and_shares": "Hirshfeld's and Voronoi's, in our DFT code", "nearest_atoms_of_the_replaced_atom_Å": {"O": [1.77, 1.9, 1.94, 2.06, 2.12]}, "by_charge": {"0": {"nearest_atoms_Å": {"O": [1.89, 1.91, 1.94, 1.98, 2.06, 2.16]}, "guest_off_its_site_Å": 0.31, "largest_move_of_a_host_atom_Å": 0.11, "the_cell's_moment_μB": 2, "moment_on_the_guest_μB": 0.02, "highest_filled_orbital": {"eV": -0.15, "percent_on_the_guest": 0}, "lowest_empty_orbital": {"eV": 3.73, "percent_on_the_guest": 1}}, "-1": {"nearest_atoms_Å": {"O": [1.94, 1.94, 2.01, 2.02, 2.02, 2.08]}, "guest_off_its_site_Å": 0.2, "largest_move_of_a_host_atom_Å": 0.13, "the_cell's_moment_μB": 1, "moment_on_the_guest_μB": 0.01, "highest_filled_orbital": {"eV": -0.15, "percent_on_the_guest": 0}, "lowest_empty_orbital": {"eV": 4.32, "percent_on_the_guest": 1}}, "-2": {"nearest_atoms_Å": {"O": [1.89, 1.94, 2.02, 2.03, 2.07, 2.09]}, "guest_off_its_site_Å": 0.12, "largest_move_of_a_host_atom_Å": 0.24, "the_cell's_moment_μB": 0, "highest_filled_orbital": {"eV": -0.08, "percent_on_the_guest": 0}, "lowest_empty_orbital": {"eV": 5.02, "percent_on_the_guest": 0}}}}}, "structure": {"host": {"relaxed_in": "r²SCAN", "relaxed_by": "our DFT code", "cell": {"a": 12.795, "b": 4.893, "c": 5.577, "beta": 104.55}, "sites": [["Nb", "8f", 0.1403, 0.2423, 0.2512], ["O", "4e", 0, 0.1056, 0.25], ["O", "8f", 0.1099, 0.4453, 0.9734], ["O", "8f", 0.2055, 0.07, 0.6279]], "starting_structure": "a measured one from the Crystallography Open Database"}, "defect_in_r²SCAN": {"supercell_vectors_Å": [[6.397, -7.339, 0.03], [-7.823, -2.446, 5.362], [-4.971, -7.339, -5.421]], "the_16_nearest_atoms_from_the_guest_by_charge_Å": {"0": [["O", -1.75, -0.79, -0.08], ["O", -0.73, 1.54, 1.03], ["O", 1.02, -1.48, -0.88], ["O", 1.74, 0.9, 0.49], ["O", 0.31, -0.82, 1.87], ["O", -0.63, 1.09, -1.64], ["O", -2.02, 1.45, -1.49], ["Nb", 2.1, 0.11, 2.53], ["Nb", -3.44, -0.12, -0.2], ["O", 2.85, -1.42, 1.38], ["O", 2.32, 1.51, -2.15], ["Nb", -0.71, -2.36, 2.5], ["O", -1.09, -1.62, -2.95], ["O", 0.96, 3.33, -0.83], ["O", -0.74, -3.38, 0.99], ["Nb", 2.73, -2.36, -0.16]], "-2": [["O", -0.06, 0.94, -1.66], ["O", -1.79, -0.73, -0.11], ["O", 0.96, -1.55, -0.78], ["O", -0.78, 1.54, 1.02], ["O", 1.74, 0.89, 0.55], ["O", 0.24, -0.82, 1.89], ["Nb", 2.03, 0.09, 2.59], ["O", 2.76, -1.46, 1.44], ["O", -1.17, -1.65, -2.85], ["Nb", -3.49, -0.07, -0.15], ["O", -2.91, 1.53, -1.3], ["O", 0.94, 3.34, -0.75], ["Nb", -0.76, -2.36, 2.56], ["Nb", 2.66, -2.42, -0.1], ["Nb", 0.55, 2.33, -2.69], ["O", -0.81, -3.38, 1.06]]}}}, "notes": {"on all the methods": ["Charges from 0 to −2 were calculated, in a supercell of 70 atoms whose images lie 9.7 Å apart. There, at one mean-value k-point, away from Γ, VASP relaxed 61 defect structures with PBEsol, and then, with r²SCAN, the best at each charge that the defect held. A relaxation stops, often at its first step in the second functional, once it is predicted to gain under 4 meV more in the first or 8 meV in the second (16 after its first step), and that gain is counted. One that runs out of steps may have up to 50 meV left. The size correction (after Kumagai and Oba) uses a static permittivity of 17 to 58 by axis. Of the structures in PBEsol, 16 began from random distortions, at charges of 0 and −2, and ten of these came to no usable end. Where PBEsol left other forms near the best there, the lowest few were relaxed in r²SCAN too. Last, at 0, 16 in PBEsol began with two of the host's O atoms joined, which led to a lower state at a charge of 0. That stage, with its finds carried to nearby charges, lowered the first supercell's own state by 0.34 eV at 0.", "No run was made at a positive charge, since the search stops where PBEsol shows no level of the defect's own for more holes, so such a state isn't ruled out.", "Only the nearest neighbours are listed, so longer bonds may be left out.", "Every value leaves out spin–orbit coupling, which in r²SCAN hardly changes the host's gap.", "The host was relaxed with its symmetry kept. On a coarser k-mesh that both codes took, VASP's gap with the supercell's PAW files differs from our DFT code's in HSE06 by −0.085 eV (−2.1%), and in DD-RSH-CAM by −0.088 eV (−1.8%). The conduction-band bottom is set by our DFT code's gap, so depths below it from VASP's cells would change by as much against VASP's own.", "DD-RSH-CAM's share of exact exchange comes from the electronic permittivity in r²SCAN, and wasn't made self-consistent. Fitted to the screening in the random-phase approximation on r²SCAN's bands, its inverse range is 1.41 Å⁻¹.", "The search can still miss a lower structure. In 91 settled defects of a random sample, twelve further random starting structures at each charge that they held lowered the least energy at some Fermi level by over 0.1 eV in 11, in r²SCAN's first supercell. The median of those falls was 0.4 eV (17% of the gap), and the largest 1.9 eV. Counting unstable charges too, 27 of 424 states fell by over 0.1 eV. This record's values include no such further random structures.", "At a charge of 0, the search's last stage replaced its earlier state, for a gain of under 0.5 eV. That earlier state could still be the lower in a larger supercell or a hybrid.", "To scale any error here, 0.1 eV is 2.5% of this crystal's gap in HSE06. The tests and other runs of ours that the methods' notes cite mostly used earlier builds of the programs."], "on r²SCAN": ["Aligned by the mean electrostatic potential, HSE06's valence-band top lies 0.70 eV below r²SCAN's, and its conduction-band bottom 0.35 eV above r²SCAN's, whose gap is 3.01 eV with the supercell's settings. Unless it is said below, a deep level stays put while those edges move, so its depth changes by that edge's shift.", "With r²SCAN, VASP also relaxed the states that are stable or nearly so in a larger supercell, of 168 atoms whose images lie 12.8 Å apart, and corrected them likewise. That changed their energies by +0.05 eV at 0, +0.05 eV at −1 with the hole trapped and +0.12 eV at −2. The results include those changes, while the structures and the relaxation that follows a capture are the first cell's. Any other charge takes the change of the nearest one that was repeated without a trapped carrier. Counting from the valence-band top, the first cell alone gave (0/−2) at 1.24 eV. A still larger cell might move the formation energy by up to as much again, either way.", "The level (0/−2) takes more than one electron at once (negative U), and there the charge −1 lies 0.12 eV higher with its hole self-trapped (and its self-interaction taken out).", "At a charge of −2, it has 6 O at 1.91 to 2.08 Å, where Nb had 6 O at 1.80 to 2.22 Å. At a charge of 0, it has 6 O at 1.92 to 2.07 Å, where Nb had 6 O at 1.80 to 2.22 Å, and one O atom has moved 0.9 Å towards the defect's site, and two O have formed a bond of 1.45 Å.", "The following capture's numbers are only for information, and aren't settled, since one of its two states is never stable. At a charge of −1 the defect can capture an electron from the conduction-band bottom, which frees 2.92 eV. The atoms then move, by 2.9 amu^½ Å in mass-weighted distance, and give 1.42 eV to phonons, so the emission peaks at 1.50 eV. Of that relaxation, 0.36 eV is the correction for the cell's size, mostly for the ions' polarisation beyond it. The motion and its forces are only those within the cell. By the forces that set off that motion, the phonons' mean energy is 52 meV, and so the Huang–Rhys factor is 28. That makes the band 0.64 eV wide at half its height in the cold, and 0.73 eV at 300 K. The two states' parabolas cross 0.39 eV up, which is the classical barrier to capture without light. Any error in HSE06's gap passes into these energies. This capture is at the level (−1/−2), 1.15 eV above the valence-band top and 2.92 eV below the conduction-band bottom. That isn't among the levels above, since the state at a charge of −1 misses being stable by 0.12 eV where it comes nearest. In that state the hole traps itself. 75% of its orbital is on one O. The O's bond to Nb, of 1.84 Å, lengthens by 0.27 Å, and its bond to Ga, of 1.91 Å, lengthens by 0.01 Å.", "With the Fermi level at the valence-band top, the formation energy is 4.97 eV at a charge of −1. By these runs that charge is never stable.", "O₂ is taken as no richer than at 1000 K and 1 bar, and all else is at 0 K. With the Fermi level less than 1.00 eV below the conduction-band bottom its energy is below zero, so it would form until it had pushed the Fermi level back.", "In such a compound of Nb, HSE06's gap may be too wide as well as too narrow, and the levels' depths err with it. The edges' error also passes into the formation energies of charged states, and of those with a shallow or localised carrier.", "The chemical potentials rest on energies at 0 K in r²SCAN, by our DFT code, of the elements, the host and any competing phases, each relaxed within its symmetry and searched for lower magnetic states in small cells. Those phases were picked from lists of known and predicted crystals by earlier calculations and learned potentials' estimates, so one may have been missed. Unmeasured cells that seem to be only the host with a little of the guest weren't counted.", "Between the charges 0 and −2 this Ga's Bader charge changes by only 0.02 e, so the carriers that make that difference probably lie mostly on the host's atoms.", "This Ga has no valence electron left to give once the defect's charge is −2, so at 0 the further holes are on the host's atoms."], "on HSE06": ["Our DFT code then relaxed the perfect cell and three of the defect's structures in HSE06, on the same lattice. The perfect cell's atoms moved by up to 0.11 Å, which gained 1.05 eV, and the defect's structures were given the same moves beforehand. The valence-band top and the gap of 4.08 eV are HSE06's by our DFT code for the crystal's own cell, whose atoms were relaxed likewise, but on a k-mesh and with its symmetry kept. That widened the gap by 0.02 eV.", "At each structure's end our DFT code searched for a lower electronic state, with the net spin free. The atoms were held in that search, so it can miss a state that is lower only once they have moved. For the states that count it found none more than 0.03 eV lower.", "With r²SCAN, VASP also relaxed the states that are stable or nearly so in a larger supercell, of 168 atoms whose images lie 12.8 Å apart, and corrected them likewise. That changed their energies by +0.05 eV at 0, +0.05 eV at −1 and +0.12 eV at −2. HSE06 wasn't run in that cell, and its energies at those charges are given the same changes. Any other charge takes the change of the nearest one that was repeated without a trapped carrier. Where its own hole is spread and not trapped, that state takes the change of the one without it.", "As the Fermi level rises through the gap, the defect's charge goes from 0 to −1, then −2. (0/−1) lies 1.18 eV above the valence-band top and 2.91 eV below the conduction-band bottom. (−1/−2) lies 1.31 eV above the valence-band top and 2.78 eV below the conduction-band bottom. No positive state was found to be stable in the gap.", "Counting from the valence-band top, the study from r²SCAN's energies, in HSE06's gap of 4.06 eV on r²SCAN's structure, has (0/−2) at 1.27 eV.", "At a charge of −2, it has 6 O at 1.90 to 2.09 Å, where Nb had 6 O at 1.76 to 2.22 Å. At a charge of −1, with one unpaired electron and 84% of the atoms' spin on one O, it has 6 O at 1.94 to 2.07 Å, where Nb had 6 O at 1.76 to 2.22 Å. At a charge of 0, it has 6 O at 1.93 to 2.07 Å, where Nb had 6 O at 1.76 to 2.22 Å, and 2 O atoms have moved 0.7 to 0.9 Å off their sites, and two O have formed a bond of 1.45 Å.", "The defect's own relaxation in HSE06 gained 0.19 eV at 0, 0.10 eV at −1 and 0.10 eV at −2.", "At a charge of −1 the defect can capture an electron from the conduction-band bottom, which frees 2.78 eV. The atoms then move, by 3.2 amu^½ Å in mass-weighted distance, and give 1.78 eV to phonons, so the emission peaks at 1.00 eV. Of that relaxation, 0.34 eV is the correction for the cell's size, mostly for the ions' polarisation beyond it. The motion and its forces are only those within the cell. By the forces that set off that motion, the phonons' mean energy is 49 meV, and so the Huang–Rhys factor is 36. That makes the band 0.69 eV wide at half its height in the cold, and 0.81 eV at 300 K. The two states' parabolas cross 0.14 eV up, which is the classical barrier to capture without light. Any error in HSE06's gap passes into these energies. Stiff modes rule the phonons' mean energy, so the Huang–Rhys factor is a lower bound. This hybrid's light, as it's calculated here, wasn't checked against measurement.", "The charge −1 is stable by only 0.07 eV, which is within this method's error, so it may not be stable at all. In such a compound of Nb, HSE06's gap may be too wide as well as too narrow, and the levels' depths err with it.", "The search can miss holes that are trapped on separate anions, and the hybrid was given a further start for them only where its notes say so, on one choice of atoms. So a state with several holes may lie lower than any here, by some tenths of an eV or more, which would move or add levels on the valence band's side.", "This Ga has no valence electron left to give once the defect's charge is −2, so at 0 the further holes are on the host's atoms."], "on DD-RSH-CAM": ["Our DFT code then relaxed the perfect cell and four of the defect's structures in DD-RSH-CAM, on the same lattice. The perfect cell's atoms moved by up to 0.15 Å, which gained 1.89 eV, and the defect's structures were given the same moves beforehand. The valence-band top and the gap of 4.82 eV are DD-RSH-CAM's by our DFT code for the crystal's own cell, whose atoms were relaxed likewise, but on a k-mesh and with its symmetry kept. That hardly changed the gap. DD-RSH-CAM's share of exact exchange falls from 100% at short range to 18% at long range, which is the inverse of the crystal's electronic permittivity, and is half way between at 0.3 Å. Where a band edge is made of d levels whose shell isn't full, DD-RSH-CAM's gap can be far too wide: by 1 to 3 eV in the monoxides from MnO to NiO (Liu et al., 2020, J. Phys.: Condens. Matter 32, 015502). In our tests it is 0.7 eV too wide in TiO₂, whose shell is empty, and in LiCoO₂, whose cobalt has no moment, it is 6.5 eV where HSE06 gives 4.2.", "At each structure's end our DFT code searched for a lower electronic state, with the net spin free. The atoms were held in that search, so it can miss a state that is lower only once they have moved. For the states that count it found none more than 0.03 eV lower.", "At a charge of 0 the defect was also relaxed from this hybrid's state at a charge of −1, with a further hole put on another O nearby, which gave the state that counts, whose gain on relaxing is from there. It takes the larger supercell's change at −1, whatever is said of its own charge.", "With r²SCAN, VASP also relaxed the states that are stable or nearly so in a larger supercell, of 168 atoms whose images lie 12.8 Å apart, and corrected them likewise. That changed their energies by +0.05 eV at 0, +0.05 eV at −1 and +0.12 eV at −2. DD-RSH-CAM wasn't run in that cell, and its energies at those charges are given the same changes. Any other charge takes the change of the nearest one that was repeated without a trapped carrier. Where its own hole is spread and not trapped, that state takes the change of the one without it.", "As the Fermi level rises through the gap, the defect's charge goes from 0 to −1, then −2. (0/−1) lies 1.72 eV above the valence-band top and 3.09 eV below the conduction-band bottom. (−1/−2) lies 2.15 eV above the valence-band top and 2.66 eV below the conduction-band bottom. No positive state was found to be stable in the gap.", "Counting from the valence-band top, the study from r²SCAN's energies, in HSE06's gap of 4.1 eV, has (0/−2) at 1.27 eV. That puts (0/−2) 2.79 eV below HSE06's conduction-band bottom.", "At a charge of −2, it has 6 O at 1.89 to 2.09 Å, where Nb had 6 O at 1.75 to 2.21 Å. At a charge of −1, with one unpaired electron and 87% of the atoms' spin on one O, it has 6 O at 1.94 to 2.08 Å, where Nb had 6 O at 1.75 to 2.21 Å. At a charge of 0, with two unpaired electrons and 87% of the atoms' spin on two O, it has 6 O at 1.89 to 2.16 Å, where Nb had 5 O at 1.75 to 2.12 Å, and lies 0.3 Å off the site.", "The defect's own relaxation in DD-RSH-CAM gained 1.27 eV at 0, 0.13 eV at −1 and 0.15 eV at −2.", "At a charge of −1 the defect can capture an electron from the conduction-band bottom, which frees 2.66 eV. The atoms then move, by 3.3 amu^½ Å in mass-weighted distance, and give 1.91 eV to phonons, so the emission peaks at 0.75 eV. Of that relaxation, 0.34 eV is the correction for the cell's size, mostly for the ions' polarisation beyond it. The motion and its forces are only those within the cell. By the forces that set off that motion, the phonons' mean energy is 49 meV, and so the Huang–Rhys factor is 39. That makes the band 0.72 eV wide at half its height in the cold, and 0.84 eV at 300 K. The two states' parabolas cross 0.07 eV up, which is the classical barrier to capture without light. Any error in DD-RSH-CAM's gap passes into these energies. Stiff modes rule the phonons' mean energy, so the Huang–Rhys factor is a lower bound. By these energies so much of what the capture frees goes to phonons that it would hardly give light, so its peak and width are only for information. This hybrid's light, as it's calculated here, wasn't checked against measurement.", "The search can miss holes that are trapped on separate anions, and the hybrid was given a further start for them only where its notes say so, on one choice of atoms. So a state with several holes may lie lower than any here, by some tenths of an eV or more, which would move or add levels on the valence band's side.", "A further hole began with its spin parallel to the others. "]}, "run_times": ["HSE06 single point, with a search for lower states, in our DFT code, 2 runs (70 atoms): 205 to 511 s each on 8 vCPUs (Intel Xeon).", "HSE06 relaxation, with a search for lower states, in our DFT code, 4 runs (70 atoms): 240 to 1,133 s each on 8 vCPUs (AMD EPYC, Intel Xeon).", "HSE06 band edges of the host in our DFT code (14 atoms): 23 s on 16 vCPUs (AMD EPYC).", "HSE06 relaxation of the host's own cell in our DFT code (14 atoms): 71 s on 8 vCPUs (AMD EPYC).", "HSE06 band edges of the host in our DFT code (14 atoms): 105 s on 8 vCPUs (Intel Xeon).", "DD-RSH-CAM single point, with a search for lower states, in our DFT code, 2 runs (70 atoms): 274 to 468 s each on 8 vCPUs (AMD EPYC, Intel Xeon).", "DD-RSH-CAM relaxation, with a search for lower states, in our DFT code, 5 runs (70 atoms): 824 to 3,110 s each on 8 vCPUs (AMD EPYC, Intel Xeon).", "DD-RSH-CAM band edges of the host in our DFT code (14 atoms): 26 s on 16 vCPUs (AMD EPYC).", "DD-RSH-CAM relaxation of the host's own cell in our DFT code (14 atoms): 243 s on 8 vCPUs (Intel Xeon).", "DD-RSH-CAM band edges of the host in our DFT code (14 atoms): 176 s on 8 vCPUs (Intel Xeon).", "HSE06 single point of a reference in our DFT code, 2 runs (1 to 4 atoms): 20 to 37 s each on 8 vCPUs (AMD EPYC).", "r²SCAN single point, with a search for lower states, in our DFT code, 3 runs (70 atoms): 35 to 60 s each on 8 vCPUs (AMD EPYC).", "r²SCAN single point of a reference in our DFT code, 2 runs (1 to 4 atoms): 4 to 5 s each on 8 vCPUs (AMD EPYC)."]}